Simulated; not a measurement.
{"formula": "La2GeS", "space_group": "I4_1/amd", "property": "optical response and colour of a metal", "method": {"name": "r²SCAN+rVV10", "program": "dft", "known_error": "In our tests on 21 metals, its reflectance near 633 nm missed the measured one by 4 percentage points in the median, but by 19 to 28 in copper, TiN and AuAl₂, and in an earlier test by 38 in VN."}, "notes": ["The spectrum is that of independent particles, without local fields or spin–orbit coupling. The free electrons' damping isn't calculated, but taken as 0.1 eV. The transitions between bands are smeared by 0.1 eV, and their lifetimes, which would smooth peaks and dips, are left out.", "A reflectance is a flat surface's at normal incidence, and the colour is that of its mirror reflection in daylight. They and ε are means over polarisations. The film is free-standing and has that mean ε, and the sunlight is AM1.5G. The sphere is far smaller than the wavelength, and a value for a range is a mean over photon energy.", "r²SCAN+rVV10 misplaces the f levels of La, so the transitions from or to them are unreliable."], "caution": "Some of these results are doubtful; see the notes after them.", "values": {"unscreened_plasma_energy_of_free_electrons_eV": null, "polarisation_of_plasmon_and_onset": "none, as they are those of the mean ε", "lowest_plasmon_eV": null, "interband_onset_eV": null, "reflectance_percent": {"450 nm": 33, "550 nm": 30, "633 nm": 34, "650 nm": 35}, "permittivity_at_633_nm": {"ε1": 3.0, "ε2": 8.6}, "interband_ε2": {"0.5 eV": 29, "0.75 eV": 20, "1 eV": 16, "1.25 eV": 14, "1.5 eV": 12, "2 eV": 8.3, "3 eV": 7.4, "5 eV": 6.3}, "colour_CIELAB": {"L*": 63, "a*": 3, "b*": -1, "C*": 3}, "sunlight_absorbed_by_an_opaque_piece_percent": 61, "daylight_through_a_10_nm_film_percent": 48, "width_of_hyperbolic_range_eV": 0.0, "absorption_of_a_small_sphere_in_water_um2_per_um3": {"400 to 700 nm": 17, "700 to 1350 nm": 8.2}, "mean_interband_ε2_from_800_to_2500_nm": 17}, "structure": {"origin_choice": 2, "cell": {"a": 6.062, "c": 12.199}, "sites": [["La", "8e", 0, 0.25, 0.1268], ["Ge", "4a", 0, 0.75, 0.125], ["S", "4b", 0, 0.25, 0.375]], "relaxed_in": "r²SCAN+rVV10", "starting_structure": "a calculated one from the Alexandria database"}, "ground_state": {"method": "r²SCAN+rVV10", "program": "dft", "energy_above_hull_meV_per_atom": 0, "magnetic_order": "none"}, "notes_on_the_results": {"notes": ["In this method it is a semimetal, whose few free carriers depend on how the Fermi level is smeared. Their plasma energy comes out about 1.3 eV, which is too rough to count as a value, and the plasmon gets none either.", "Up to 8 eV, the mean ε₂ of the transitions between bands has a local peak of 9.0 at 5.6 eV. It is already over 1 at 0.3 eV, the lowest energy that is looked at, so no onset is given.", "At 633 nm, depending on the polarisation, it reflects 37% across c and 30% along c, a contrast of 7 points.", "The absorption of a small sphere of it in water has no strong, clear peak between 0.5 and 5 eV. The sphere's plasmon needs ε₁ near −3.5 and a small ε₂.", "From 5.85 eV to 6.26 eV, ε₁ is negative for one polarisation and positive for another, and that is the widest of several such stretches. But to count as hyperbolic it has to be larger in size than ε₂ in both, and no such range is 0.05 eV wide. Within that stretch it comes nearest at 5.99 eV, where ε is −0.83 + 7.3i across c and 0.91 + 8.0i along c."]}, "run_times": {"this_property": ["r²SCAN+rVV10 single point with independent-particle optics (8 atoms, 245 k-points, 153 bands, k·p interpolation between the k-points): 63 s on 4 vCPUs (AMD EPYC)."]}}